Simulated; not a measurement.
{"formula": "CaZn2N2", "space_group": "P-3m1", "property": "the gap and the moments in a hybrid functional", "method": {"name": "a hybrid functional, starting from the crystal as relaxed in r²SCAN", "program": "dft", "settings": {"hybrid": "PBE0"}, "run_in": "PBE0", "as_run": ["The DFT code calculated the crystal as relaxed in r²SCAN, with no atom moved, in PBE0, which has 25% exact exchange at every range, with the rest of exchange and correlation from PBE."], "in_general": "Bands and any moments are made self-consistent in the hybrid from the ground state's magnetic order, with atoms held and without spin–orbit coupling. The less a crystal screens, the more exact exchange it needs. In our tests against 125 nonmagnetic solids' measured gaps, HSE06 was mostly nearer where PBE0 gave under 5 eV, which averaged 0.5 too wide. PBE0 was nearer above. Beyond 6.5 eV both fell short. The DFT code gives the levels and the moments, and our own scripts find the band edges among them."}, "notes": ["The DFT code calculated the crystal as relaxed in r²SCAN, with no atom moved, in PBE0, which has 25% exact exchange at every range, with the rest of exchange and correlation from PBE."], "structure": {"cell": {"a": 3.44, "c": 5.977}, "sites": [["Ca", "1a", 0, 0, 0], ["Zn", "2d", "1/3", "2/3", 0.3617], ["N", "2d", "1/3", "2/3", 0.7387]], "relaxed_in": "r²SCAN", "starting_structure": "a calculated one from the Materials Project"}, "values": {"band_gap_by_PBE0_in_eV": 2.55}, "notes_on_the_results": {"notes": ["Band gap (PBE0): 2.55 eV, direct, at Γ. r²SCAN's own gap is 1.13 eV, and direct."]}, "run_times": {"this_calculation": ["PBE0 single point (5 atoms, 288 k-points): 5 s on 16 vCPUs (AMD EPYC)."]}}